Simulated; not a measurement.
{"formula": "AcAgOS", "space_group": "P4/nmm", "property": "spin–orbit splittings at the band edges", "method": {"name": "r²SCAN with spin–orbit coupling", "program": "dft", "known_error": "In our tests on 11 semiconductors with no atom heavier than tellurium, r²SCAN's split-off energies were typically 5% under the measured ones (in Carrier and Wei, arXiv:cond-mat/0403409), while its gaps are usually too narrow, and its spin splittings have had only one test against measurement (Sakano et al., arXiv:1205.3005)."}, "notes": ["The bands, and so the gap, were made self-consistent with spin–orbit coupling, with no atom moved.", "The crystal has an inversion, which with time reversal keeps every level twofold, so no band's spins are split.", "The remaining notes are on the crystal's structure and ground state.", "r²SCAN puts Cu's and Ag's filled d levels too high, so such a compound's gap is typically 0.6 to 1.1 eV too narrow, and can close."], "values": {"r²SCAN_gap_without_the_coupling_eV": 1.61, "r²SCAN_gap_with_the_coupling_eV": 1.57, "valence_top_at": "Γ", "conduction_bottom_at": "Γ", "valence_spin_splitting_meV": 0, "valence_spin_splitting_coefficient_α_eV_Å": 0, "conduction_spin_splitting_meV": 0, "conduction_spin_splitting_coefficient_α_eV_Å": 0}, "structure": {"origin_choice": 2, "cell": {"a": 4.176, "c": 9.219}, "sites": [["Ag", "2a", 0.75, 0.25, 0], ["Ac", "2c", 0.25, 0.25, 0.3587], ["O", "2b", 0.75, 0.25, 0.5], ["S", "2c", 0.25, 0.25, 0.8171]], "relaxed_in": "r²SCAN", "starting_structure": "a calculated one from the Alexandria database"}, "ground_state": {"method": "r²SCAN", "program": "dft", "energy_above_hull_meV_per_atom": 0, "magnetic_order": "none"}, "notes_on_the_results": {"notes": ["Without the coupling, neither edge is a threefold level that lies clear of the other bands, so no split-off energy is given."]}, "run_times": {"this_property": ["r²SCAN+SOC single point with band energies (8 atoms, 64 k-points, with a search for the band edges over many further k-points): 54 s on 16 vCPUs (Intel Xeon)."]}}